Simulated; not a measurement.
{"formula": "NbGe2", "space_group": "P6_422", "property": "phonon spectrum", "method": {"name": "harmonic phonons by finite displacements in r²SCAN", "program": "The DFT code for the forces and phonopy 4.13 for the interpolation, with our own scripts for the force constants and sums", "known_error": "In our tests on crystals that r²SCAN makes metals without moments, the entropy at 298 K was typically 2% from the measured one and at worst 13% too low (13 crystals), the highest optical frequency at Γ, without any longitudinal shift, typically 4% and at worst 14% (14), and the zone's boundary wasn't tested."}, "notes": ["The force constants are from frozen waves at 8 distinct wavevectors, on a superlattice that is at least 13 Å across.", "The electrons are smeared by 0.15 eV, which weakens any anomaly that comes from the Fermi surface.", "The sums over the modes are given whether or not the crystal survives to each temperature, and leave out anharmonicity, thermal expansion and the electrons' part.", "The k-points can move a metal's low modes far: in our tests a denser mesh raised one by half in one metal, and made a large imaginary one real in another.", "An instability that the Fermi surface causes between the calculated wavevectors could be missed, as could a weak one to a uniform strain.", "The Debye temperature is that of a Debye spectrum with the same mean frequency, and can lie far from the usual one, which rests on the sound waves.", "The dispersion's lines are in the reciprocal axes of the conventional cell, and run from Γ up to the wave that doubles the primitive cell. A point with * is interpolated, which is least sure for the lowest branches, and can make a real mode imaginary."], "structure": {"cell": {"a": 4.979, "c": 6.776}, "sites": [["Nb", "3c", 0.5, 0, 0], ["Ge", "6i", 0.1633, 0.3266, 0]], "relaxed_in": "r²SCAN", "starting_structure": "a calculated one from the Alexandria database"}, "values": {"has_imaginary_modes": false, "highest_frequency_cm-1": 272, "optical_frequencies_at_gamma_cm-1": [103, 132, 132, 138, 138, 144, 146, 146, 156, 169, 188, 194, 194, 199, 199, 206, 217, 217, 229, 229, 250, 252, 252, 260], "frequencies_at_zone_boundary_cm-1": {"A": [71, 77, 77, 95, 119, 143, 148, 149, 149, 153, 153, 173, 173, 179, 179, 184, 194, 194, 197, 197, 221, 223, 223, 241, 248, 248, 272], "M": [101, 106, 116, 121, 130, 132, 150, 151, 157, 161, 166, 169, 172, 177, 180, 184, 189, 194, 200, 203, 214, 232, 233, 243, 246, 256, 259], "L": [112, 119, 124, 129, 136, 138, 138, 138, 140, 151, 157, 165, 176, 177, 184, 187, 189, 209, 209, 209, 211, 232, 239, 240, 241, 259, 262]}, "dispersion_cm-1": {"(ζ, 0, 0)": {"ζ = 0": [0, 0, 0, 103, 132, 132, 138, 138, 144, 146, 146, 156, 169, 187, 193, 193, 199, 199, 206, 217, 217, 229, 229, 250, 252, 252, 260], "ζ = 1/4*": [67, 68, 106, 116, 128, 134, 142, 144, 146, 149, 154, 160, 173, 174, 185, 193, 195, 195, 201, 208, 213, 231, 238, 240, 248, 252, 260], "ζ = 1/2": [101, 106, 116, 121, 130, 132, 150, 151, 157, 161, 166, 169, 172, 177, 180, 184, 189, 194, 200, 203, 214, 232, 233, 243, 246, 256, 259]}, "(ζ, ζ, 0)": {"ζ = 0": [0, 0, 0, 103, 132, 132, 138, 138, 144, 146, 146, 156, 169, 187, 193, 193, 199, 199, 206, 217, 217, 229, 229, 250, 252, 252, 260], "ζ = 1/3": [100, 117, 117, 119, 134, 134, 134, 146, 146, 162, 162, 171, 171, 178, 188, 194, 194, 196, 196, 202, 209, 231, 242, 242, 242, 260, 260], "ζ = 1/2": [101, 106, 116, 121, 130, 132, 150, 151, 157, 161, 166, 169, 172, 177, 180, 184, 189, 194, 200, 203, 214, 232, 233, 243, 246, 256, 259]}, "(0, 0, ζ)": {"ζ = 0": [0, 0, 0, 103, 132, 132, 138, 138, 144, 146, 146, 156, 169, 187, 193, 193, 199, 199, 206, 217, 217, 229, 229, 250, 252, 252, 260], "ζ = 1/4*": [43, 45, 82, 96, 113, 127, 131, 145, 156, 158, 159, 166, 171, 171, 189, 189, 191, 200, 201, 219, 220, 222, 232, 238, 241, 257, 267], "ζ = 1/2": [71, 77, 77, 95, 119, 143, 148, 149, 149, 153, 153, 173, 173, 179, 179, 184, 194, 194, 197, 197, 221, 223, 223, 241, 248, 248, 272]}}, "density_of_states": {"bin_width_cm-1": 20, "percent_of_modes": [0, 0, 0, 1, 3, 7, 14, 15, 14, 14, 11, 9, 12, 2]}, "mean_frequency_cm-1": 177, "mean_frequency_by_element_cm-1": {"Nb": 185, "Ge": 173}, "debye_temperature_of_the_mean_frequency_K": 340, "widest_gap_cm-1": 0, "zero_point_energy_meV_per_atom": 33.0, "vibrational_free_energy_meV_per_atom": {"50 K": 33, "100 K": 30, "200 K": 14, "298 K": -13, "600 K": -138, "1000 K": -363}, "vibrational_entropy_J_per_K_mol_atoms": {"50 K": 1.7, "100 K": 8.6, "200 K": 21.6, "298 K": 30.7, "600 K": 47.5, "1000 K": 60.1}, "isochoric_heat_capacity_J_per_K_mol_atoms": {"50 K": 5.2, "100 K": 14.9, "200 K": 21.7, "298 K": 23.4, "600 K": 24.5, "1000 K": 24.8}, "isochoric_specific_heat_at_298_K_J_per_g_K": 0.295, "mean_on_site_force_constant_N_per_m": {"Nb": 199, "Ge": 139}, "rms_displacement_along_one_axis_at_298_K_Å": {"Nb": 0.057, "Ge": 0.068}, "rms_displacement_along_one_axis_at_0_K_Å": {"Nb": 0.033, "Ge": 0.038}, "rms_displacement_by_axis_at_298_K_Å": {"Nb": {"c": 0.055, "perpendicular to c": 0.058}, "Ge": {"c": 0.063, "perpendicular to c": 0.071}}}, "ground_state": {"method": "r²SCAN", "program": "dft", "energy_above_hull_meV_per_atom": 0, "magnetic_order": "none"}, "notes_on_the_results": {"notes": ["The zone's boundary is listed only where a wave doubles the cell. The softest mode there has 74% of its kinetic energy on Ge and 26% on Nb, and moves the atoms mostly perpendicular to c. Ge moves furthest.", "The spectrum has no gap wider than 6 cm⁻¹."]}, "run_times": {"this_property": ["r²SCAN single point (9 atoms, 864 k-points): 24 s on 4 vCPUs (Intel Xeon).", "r²SCAN single point, 49 runs: from 26 s (9 atoms, 864 k-points) to 9.4 min (54 atoms, 144 k-points) on 16 vCPUs, summing to 3.3 h.", "phonopy, phonon spectrum and thermal properties from given force constants (9 atoms): 2 s on 4 vCPUs (AMD EPYC).", "phonopy, phonon density of states from given force constants (9 atoms): 2 s on 4 vCPUs (AMD EPYC).", "phonopy, phonon dispersion from given force constants (9 atoms): 2 s on 4 vCPUs (AMD EPYC).", "Together these used 52 vCPU-hours."]}}